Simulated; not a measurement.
{"formula": "SrRuIrAs2", "space_group": "I-4m2", "property": "relaxed structure and formation energy", "method": {"name": "r²SCAN", "program": "our DFT code", "known_error": "On compounds other than oxides and halides in our tests, it missed measured formation enthalpies by 0.06 eV per atom and volumes by 1.6% on average. Its competing phases and elements may have used one too. Put on one zero, their energies agreed within 0.13 meV per atom in nine of ten, but about one magnetic run in fifty ended in another state."}, "notes": ["A learned potential took the relaxation's first steps, and DFT finished it. No distortion of lower symmetry was looked for, except any that an order of spins or orbitals brings, so the crystal may be unstable against one.", "The values with spin–orbit coupling rest on a further run, with no atom moved. All the others leave it out. In our tests on six compounds, our DFT code and VASP differed by 0.01 eV per atom on average in the coupling's effect on the formation energy.", "The hull is built from a list of measured and predicted phases of these elements, in the same method. Most of those were relaxed by a learned potential and then loosely by DFT, which in a few left the potential's cell as it was.", "In our tests the cohesive energies of 22 transition metals missed by 0.4 eV per atom on average, and a compound carries its elements' errors in proportion.", "The states at the Fermi level are averaged over about 0.1 eV.", "Our list of phases has no other structure of this formula, so none was compared."], "structure": {"cell": {"a": 4.109, "c": 11.952}, "sites": [["Sr", "2a", 0, 0, 0], ["Ru", "2c", 0, 0.5, 0.25], ["Ir", "2d", 0, 0.5, 0.75], ["As", "4e", 0, 0, 0.3592]], "relaxed_in": "r²SCAN", "before_relaxation": {"source": "a calculated one from the Open Quantum Materials Database", "space_group": "I-4m2", "cell": {"a": 4.144, "c": 11.902}, "sites": [["Sr", "2a", 0, 0, 0], ["Ru", "2c", 0, 0.5, 0.25], ["Ir", "2d", 0, 0.5, 0.75], ["As", "4e", 0, 0, 0.3619]]}}, "values": {"formation_energy_eV_per_atom": -0.765, "energy_above_hull_meV_per_atom": 0, "cohesive_energy_eV_per_atom": 4.96, "band_gap_eV": 0.0, "states_at_fermi_level_per_eV_per_atom": 0.36, "unenhanced_sommerfeld_coefficient_mJ_per_K2_per_mol_of_atoms": 0.85, "density_g_per_cm3": 8.73, "volume_Å3_per_atom": 20.18, "magnetic_order": "none", "formation_energy_with_spin_orbit_eV_per_atom": -0.753, "band_gap_with_spin_orbit_eV": 0.0, "states_at_fermi_level_with_spin_orbit_per_eV_per_atom": 0.36, "dimensions_of_bonding": 3, "is_polar": false, "nearest_neighbours_Å": {"Ir–As": 2.43, "Ru–As": 2.43, "Sr–As": 3.36}, "neighbours": {"Sr": "8 As at 3.36 Å [SrAs₈ cube]", "Ru": "4 As at 2.43 Å and 4 Ir at 2.91 Å [RuAs₄ tetrahedron, angles 107 to 115°]", "Ir": "4 As at 2.43 Å and 4 Ru at 2.91 Å [IrAs₄ tetrahedron, angles 107 to 115°]", "As": "2 Ru at 2.43 Å, 2 Ir at 2.43 Å and 4 Sr at 3.36 Å"}, "shortest_distances_of_other_pairs_Å": {"Sr–Ru": 3.63, "Sr–Ir": 3.63}, "lowest_mixture_of_other_formulas": [{"formula": "SrIr2As2", "space_group": "P3_221", "share_of_atoms": 0.5, "formation_energy_eV_per_atom": -0.725, "structure_is_by_analogy": true}, {"formula": "SrRu2As2", "space_group": "I4/mmm", "share_of_atoms": 0.5, "formation_energy_eV_per_atom": -0.769, "structure_is_from": "the Materials Project"}], "energy_above_that_mixture_meV_per_atom": -18}, "notes_on_the_results": {"notes": ["Through its 8 As, Sr shares faces with 4 Sr, edges with 4 Sr, 4 Ru and 4 Ir, and corners with 8 Ru and 8 Ir. Through its 4 As, Ru shares edges with 4 Sr and 4 Ir, and corners with 8 Sr and 4 Ru (Ru–As–Ru 115°). Through its 4 As, Ir shares edges with 4 Sr and 4 Ru, and corners with 8 Sr and 4 Ir (Ir–As–Ir 115°).", "The formation energy is relative to fcc Sr (ferromagnetic in r²SCAN, unlike the real metal; the moments lower that metal by about 8 meV per Sr atom), hcp Ru, fcc Ir and black As (not its usual form).", "The relaxed crystal is itself among the listed phases, one from OQMD.", "No lower state came from starting with parallel or opposed spins."]}, "run_times": {"relaxation_and_ground_state": ["The learned potential PET-MAD, first guess at the structure, which DFT may not use (5 atoms): 11 s on 4 vCPUs (AMD EPYC).", "Our DFT code, r²SCAN single point, 8 runs: from 8 s (5 atoms, 288 k-points, light settings) to 45 s (10 atoms, 144 k-points, spin-polarised, light settings) on 4 vCPUs (AMD EPYC), summing to 2.4 min.", "Our DFT code, r²SCAN single point (10 atoms, 144 k-points, spin-polarised, light settings): 13 s on 16 vCPUs (AMD EPYC).", "Our DFT code, r²SCAN relaxation (5 atoms, 400 k-points, 5 steps): 14 s on 4 vCPUs (AMD EPYC).", "Our DFT code, r²SCAN single point with band energies (5 atoms, 512 k-points, bands at 187 k-points): 29 s on 4 vCPUs (AMD EPYC).", "Our DFT code, r²SCAN single point with density of states (5 atoms, 243 k-points, 1,944-point k-mesh for the density of states): 24 s on 4 vCPUs (AMD EPYC).", "Our DFT code, r²SCAN+SOC single point with density of states (5 atoms, 243 k-points, 1,944-point k-mesh for the density of states): 25 s on 16 vCPUs (AMD EPYC).", "Together these used 25 vCPU-minutes."]}}